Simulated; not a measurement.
{"formula": "Sr2P6O17", "space_group": "P2_1", "property": "point defect", "of": {"defect": "S on O's site", "site": ["O", "2a", 0.4564, 0.5155, 0.5623]}, "method": {"name": "r²SCAN supercell at one k-point, searched from several starting structures in PBEsol, corrected for its size, and set against HSE06's band edges", "program": "VASP 6.6.1, with our DFT code for the band edges and the permittivity, and pydefect 0.10.1 for the correction"}, "notes": ["Charges from +2 to −2 were calculated, in a supercell of 100 atoms whose images lie 8.7 Å apart. There, at one mean-value k-point, away from Γ, VASP relaxed 19 defect structures with PBEsol, and then, with r²SCAN, the best at each charge that the defect held. A relaxation stops, often at its first step in the second functional, once it is predicted to gain under 4 meV more in the first or 8 meV in the second, and that gain is counted. One that runs out of steps may have up to 50 meV left. The size correction (after Kumagai and Oba) uses a static permittivity of 5.6 to 7.1 by axis. Of three sites it is on the one that is lowest at a charge of 0, by 0.26 and 0.50 eV in PBEsol. Its other charges were started only there, and on another site its levels may differ. Of the 17 sites that O has, only three were calculated.", "An electron that might trap itself beside it wasn't sought. Only the nearest neighbours are listed, so longer bonds may be left out.", "The remaining notes are on the crystal's structure and ground state.", "The gap in r²SCAN is typically 20 to 30% too narrow, by our tests."], "caution": "Some of these results are doubtful; see the notes after them.", "structure": {"cell": {"a": 7.189, "b": 13.318, "c": 7.204, "beta": 105.33}, "sites": [["Sr", "2a", 0.19, 0, 0.3784], ["Sr", "2a", 0.2155, 0.7143, 0.6716], ["P", "2a", 0.0134, 0.7799, 0.1016], ["P", "2a", 0.2425, 0.4595, 0.0228], ["P", "2a", 0.2592, 0.4911, 0.4466], ["P", "2a", 0.318, 0.2695, 0.4985], ["P", "2a", 0.3243, 0.9666, 0.8817], ["P", "2a", 0.34, 0.1811, 0.8839], ["O", "2a", 0.079, 0.8212, 0.3], ["O", "2a", 0.0946, 0.552, 0.4727], ["O", "2a", 0.1238, 0.1846, 0.8908], ["O", "2a", 0.1443, 0.5239, 0.8617], ["O", "2a", 0.1464, 0.7505, 0.9882], ["O", "2a", 0.1521, 0.3537, 0.031], ["O", "2a", 0.1693, 0.1924, 0.4134], ["O", "2a", 0.2064, 0.3754, 0.4618], ["O", "2a", 0.2269, 0.979, 0.0359], ["O", "2a", 0.2553, 0.5065, 0.2223], ["O", "2a", 0.2469, 0.9033, 0.7091], ["O", "2a", 0.3517, 0.076, 0.7856], ["O", "2a", 0.3634, 0.2614, 0.7338], ["O", "2a", 0.4564, 0.5155, 0.5623], ["O", "2a", 0.455, 0.435, 0.0198], ["O", "2a", 0.479, 0.1921, 0.0709], ["O", "2a", 0.4942, 0.7748, 0.5459]], "relaxed_in": "r²SCAN", "starting_structure": "a measured one from the Crystallography Open Database"}, "values": {"stable_charges": null, "transition_levels": null, "formation_energy_with_fermi_level_at_valence_band_top_eV": null, "formation_energy_with_fermi_level_in_mid_gap_eV": null}, "ground_state": {"method": "r²SCAN", "program": "our DFT code", "energy_above_hull_meV_per_atom": 0, "magnetic_order": "none"}, "notes_on_the_results": {"notes": ["The band edges are HSE06's, by our DFT code, 7.5 eV apart. Aligned by the mean electrostatic potential, HSE06's valence-band top lies 0.85 eV below r²SCAN's, and its conduction-band bottom 0.37 eV above r²SCAN's, whose gap is 6.26 eV with the supercell's settings. Unless it is said below, a deep level stays put while those edges move, so its depth changes by that edge's shift.", "The defect's levels aren't settled, since at a charge of +2 a run didn't finish or didn't settle.", "The study goes on without counting those runs of the defect, so none of the numbers below is settled. As the Fermi level rises through the gap, the defect's charge goes from +2 to 0, then −2. (+2/0) lies 1.52 eV above the valence-band top and 5.96 eV below the conduction-band bottom. It takes more than one electron at once, but there the charge +1 lies 0.01 eV higher, so near that a negative U isn't shown. (0/−2) lies 5.92 eV above the valence-band top and 1.56 eV below the conduction-band bottom. It takes more than one electron at once (negative U), and there the charge −1 lies 0.37 eV higher.", "At a charge of 0, it has 1 P at 1.92 Å and 1 Sr at 2.82 Å, where O had 1 P at 1.48 Å and 1 Sr at 2.47 Å, and lies 0.5 Å off the site. At a charge of +2, it has 1 O at 1.70 Å, where O had 1 P at 1.48 Å (of which 1 P is now 2.10 Å away), and lies 0.8 Å off the site, and 3 O atoms have moved 1.1 to 1.2 Å off their sites. At a charge of −2, it has 1 P at 2.06 Å and 2 Sr at 2.81 to 2.88 Å, where O had 1 P at 1.48 Å and 1 Sr at 2.47 Å, and lies 0.4 Å off the site, and 2 O atoms have moved 0.8 to 1.0 Å off their sites.", "Formation energy, not settled: 0.76 eV with the Fermi level in mid-gap (−2.28 eV at the valence-band top and −2.36 eV at the conduction-band bottom), under the conditions of growth that favour the defect most, with chemical potentials, counted from the elements at 0 K, of −0.03 eV for S and −2.73 eV for O, in equilibrium with solid SrP₂O₆ from the Materials Project and solid P₄S₁₀ from the Materials Project. Where the energy is below zero, the defect would form until it had moved the Fermi level.", "At a charge of −2 the defect can capture a hole from the valence-band top, which frees 5.55 eV. Its luminescence isn't settled, since its levels aren't, so these numbers are only for information. The atoms then move, by 4.5 amu^½ Å in mass-weighted distance, and give 1.77 eV to phonons, so the emission peaks at 3.78 eV. Of that relaxation, 0.37 eV is the correction for the cell's size, mostly for the ions' polarisation beyond it. The motion and its forces are only those within the cell. By the forces that set off that motion, the phonons' mean energy is 60 meV, and so the Huang–Rhys factor is 29. That makes the band 0.77 eV wide at half its height in the cold, and 0.85 eV at 300 K. The two states' parabolas cross 2.0 eV up, which is the classical barrier to capture without light. Any error in HSE06's gap passes into these energies. This capture is at the level (−1/−2), 5.55 eV above the valence-band top and 1.93 eV below the conduction-band bottom. That isn't among the levels above, since the state at a charge of −1 misses being stable by 0.37 eV where it comes nearest. In that state, with one unpaired electron and 43% of the atoms' spin on one P, it has 1 P at 1.97 Å and 1 Sr at 2.83 Å, where O had 1 P at 1.48 Å and 1 Sr at 2.47 Å, and lies 0.4 Å off the site.", "At a charge of +2 at least one starting structure didn't settle, or rearranged the whole cell, and is left out."], "on_the_method": {"known_error": "This sort of defect wasn't checked systematically, but donors' levels deeper than 0.1 eV were 0.4 eV from measured ones on average, and anion vacancies' 0.6 eV; formation energies were 0.5 eV off for Schottky and Frenkel pairs, nearly all in halides, and a like calculation of neutral oxygen vacancies was 0.8 eV off."}}, "run_times": {"this_property": ["Our DFT code, r²SCAN single point (50 atoms, 20 k-points): 15 s on 16 vCPUs (AMD EPYC).", "Our DFT code, HSE06 single point with band energies (50 atoms, 12 k-points, bands at 1 k-point): 4.1 min on 32 vCPUs (AMD EPYC).", "Our DFT code, r²SCAN single point with band energies (50 atoms, 32 k-points, bands at 4 k-points): 25 s on 16 vCPUs (AMD EPYC).", "Our DFT code, r²SCAN DFPT Γ-point phonons, permittivity and Born charges with their ground state (50 atoms, 20 k-points, further k-points of its own for the field's response): 7.2 min on 16 vCPUs (AMD EPYC).", "pydefect, finite-size charge corrections, 18 runs: 2 to 3 s each on 4 vCPUs (AMD EPYC), summing to 45 s.", "Its runs, timed or not, include those on the perfect crystal, and any on an element, but not those behind its hull of competing phases."]}}